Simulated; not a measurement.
{"material": "amorphous Si₄₇B₂₉Al₁₆Ge₈ oxide", "family": "silicate glasses and oxynitrides", "design": {"base": "Si", "second": "Al", "second_percent": 16, "third": "Ge", "third_percent": 8, "fourth": "B", "fourth_percent": 29, "nitrogen": 0}, "nominal_atomic_percent": {"Al": 5.77, "B": 10.45, "Ge": 2.88, "O": 63.96, "Si": 16.94}, "method": "One cell of this glass, which learned potentials quenched from the melt and DFT then relaxed. One cell's values scatter about the glass's. Springs kept the hot anions from pairing. So fast a quench leaves more disorder than a real glass has, and the composition may really crystallise or unmix. VASP then calculated the cells in r²SCAN+rVV10 at one k-point, without spin. A cell counts as relaxed if no force is over 0.15 eV/Å. A learned potential proposes how the ions follow a strain or a field, and directions in which it slides are pinned. That can leave one cell's modulus a fifth too high. The moduli are Voigt's averages, an upper bound. Neighbours are counted within 1.32 times the cation's usual distance to its three nearest anions, and their means are over the cations. The mean bond length averages each kind of bond's median. The formation energy is from the elements' crystals and molecules, whose runs had their own cutoff and k-meshes, with no correction. The electrons' responses are plain r²SCAN's. The spectrum is of independent electrons on a finer mesh, with the empty bands raised by HSE06's shift. Tauc's line is fitted where α is 30,000 to 200,000 per cm, and no gap is given where it ends well below the cells' lowest transitions. The index is at 633 nm, from ε∞ in a finite field, with that spectrum's dispersion.", "check_against_measurements": {"summary": "Against measurements on dense films and bulk glasses of oxides and oxynitrides, this method's mean error, and its root-mean-square error in a change, were: density 1% low and 5% (45 cases); Young's modulus 18% low and 21% (29 cases); index 1% high and 3% (34 cases); dielectric constant κ 3% low and 37% (76 cases); Tauc gap 13% low and 23% (31 cases, and 1 with no value). Over amorphous materials of all sorts, they were 1% high and 2% for 50 bond lengths, and 1% high and 13% for 53 coordination numbers. No formation energy or thermal conductivity was compared.", "properties": {"density": {"bar": "met", "least_change_taken_as_resolved": "12%"}, "Young's modulus": {"bar": "missed, with an error in a change of 21% (23% among films), against a bar of 11% and 64% for predicting no change", "least_change_taken_as_resolved": "26%"}, "refractive index": {"bar": "missed, with an error in a change of 4.1% among films, against a bar of 3.5% and 19% for predicting no change", "least_change_taken_as_resolved": "7%"}, "dielectric constant κ": {"bar": "missed, with an error in a change of 37% (45% among films), against a bar of 15% and 90% for predicting no change", "least_change_taken_as_resolved": "57%"}, "Tauc gap": {"bar": "missed, with an error in a change of 23%, against a bar of 9% and 39% for predicting no change", "least_change_taken_as_resolved": "26%"}, "mean bond length": {"bar": "missed, with an error in a change of 2.7% among films, against a bar of 2% and 22% for predicting no change", "least_change_taken_as_resolved": "4%"}, "mean coordination number": {"bar": "missed, with an error in a change of 13% (15% among films), against a bar of 10% and 69% for predicting no change", "least_change_taken_as_resolved": "17%"}}}, "atoms_in_the_cell": {"Al": 6, "B": 10, "Ge": 3, "O": 64, "Si": 17}, "density_g_per_cm3": 2.177, "youngs_modulus_gpa": 48.927, "mean_coordination": 3.722, "mean_bond_length_angstrom": 1.598, "formation_energy_ev_per_atom": -2.767, "static_dielectric_constant": 3.811, "refractive_index": 1.46, "tauc_gap_ev": 6.18, "bulk_modulus_gpa": 29.329, "shear_modulus_gpa": 20.02, "electronic_dielectric_constant": 2.109, "hse06_gap_between_levels_at_gamma_ev": 6.14, "failures": [], "structure_from_the_learned_potential": {"cubic_cell_side_angstrom": 11.485, "positions_angstrom": {"Al": [[2.213, 5.405, 6.488], [3.587, 9.948, 9.209], [0.883, 5.039, 8.85], [5.482, 8.3, 10.347], [6.298, 6.405, 3.63], [3.423, 3.28, 8.334]], "B": [[6.749, 10.99, 2.246], [0.361, 9.59, 10.505], [11.342, 4.772, 3.161], [1.124, 2.428, 9.883], [10.935, 7.618, 8.982], [1.153, 2.998, 2.089], [3.18, 1.152, 10.245], [9.374, 4.144, 1.722], [3.694, 1.907, 5.787], [2.989, 1.527, 1.287]], "Ge": [[10.739, 5.497, 5.825], [4.535, 4.344, 4.975], [8.443, 3.182, 6.203]], "O": [[9.688, 1.281, 9.832], [4.567, 10.433, 3.847], [3.481, 1.11, 0.078], [3.446, 0.147, 9.429], [0.869, 4.301, 2.346], [7.327, 1.793, 8.97], [5.878, 6.701, 9.908], [2.864, 9.445, 5.457], [3.318, 0.635, 5.414], [11.074, 6.331, 8.813], [3.748, 8.826, 10.705], [10.031, 4.706, 2.784], [5.387, 4.971, 3.59], [8.521, 6.522, 10.244], [8.072, 2.466, 4.652], [9.6, 9.667, 5.946], [8.701, 4.974, 0.868], [7.902, 11.465, 5.36], [7.052, 0.626, 2.966], [3.238, 9.646, 1.694], [1.501, 5.746, 10.398], [1.758, 7.627, 0.733], [2.52, 9.256, 8.098], [7.584, 9.908, 2.201], [0.496, 4.925, 6.912], [7.297, 6.332, 7.773], [3.146, 2.438, 6.879], [10.786, 6.45, 0.346], [1.507, 9.942, 11.146], [6.527, 8.843, 0.067], [5.547, 10.978, 1.568], [10.273, 7.152, 5.927], [5.024, 3.118, 8.891], [6.407, 7.494, 2.357], [10.314, 8.527, 8.22], [2.198, 7.112, 6.573], [8.675, 7.704, 1.122], [0.552, 9.135, 6.377], [10.894, 10.481, 10.238], [6.946, 6.751, 5.158], [8.767, 11.305, 7.889], [9.363, 2.794, 1.54], [2.872, 4.763, 5.038], [4.987, 10.462, 6.521], [9.616, 0.804, 3.358], [0.172, 5.353, 4.333], [9.234, 4.655, 5.797], [2.578, 4.795, 8.144], [0.684, 1.332, 10.592], [7.226, 4.382, 9.503], [4.618, 2.585, 5.0], [0.182, 8.195, 10.174], [7.292, 9.426, 7.051], [0.422, 3.421, 9.404], [9.419, 2.264, 7.337], [5.152, 5.243, 6.413], [3.257, 0.724, 2.355], [0.274, 2.001, 2.45], [10.327, 0.498, 0.821], [5.311, 9.427, 8.897], [2.551, 2.345, 9.691], [2.295, 2.691, 1.41], [6.934, 3.434, 7.019], [5.273, 7.787, 6.881]], "Si": [[8.167, 0.948, 4.094], [9.152, 6.421, 0.259], [5.728, 9.264, 7.294], [2.079, 8.684, 6.652], [7.221, 5.991, 9.375], [8.385, 10.497, 6.553], [6.576, 3.193, 8.608], [6.209, 6.473, 6.563], [10.756, 0.553, 10.754], [3.907, 10.645, 5.312], [4.142, 10.842, 2.349], [7.273, 8.488, 1.427], [0.742, 6.826, 11.222], [8.794, 1.304, 8.504], [10.568, 8.574, 6.593], [10.259, 1.532, 2.071], [2.603, 8.967, 0.407]]}}, "structure_relaxed_by_dft": {"cubic_cell_side_angstrom": 11.491, "positions_angstrom": {"Al": [[2.214, 5.398, 6.501], [3.602, 9.944, 9.216], [0.878, 5.043, 8.858], [5.488, 8.298, 10.348], [6.305, 6.407, 3.626], [3.428, 3.289, 8.354]], "B": [[6.754, 11.003, 2.244], [0.357, 9.59, 10.504], [11.344, 4.782, 3.159], [1.126, 2.426, 9.889], [10.914, 7.607, 8.989], [1.148, 3.016, 2.073], [3.182, 1.142, 10.239], [9.371, 4.156, 1.718], [3.71, 1.906, 5.804], [2.985, 1.529, 1.277]], "Ge": [[10.746, 5.502, 5.837], [4.545, 4.343, 4.986], [8.438, 3.188, 6.211]], "O": [[9.696, 1.284, 9.835], [4.554, 10.439, 3.853], [3.468, 1.088, 0.07], [3.453, 0.137, 9.42], [0.868, 4.32, 2.336], [7.326, 1.787, 8.965], [5.882, 6.698, 9.907], [2.862, 9.451, 5.48], [3.324, 0.633, 5.435], [11.064, 6.32, 8.822], [3.76, 8.829, 10.714], [10.035, 4.724, 2.776], [5.383, 4.981, 3.594], [8.53, 6.531, 10.24], [8.08, 2.483, 4.651], [9.612, 9.677, 5.946], [8.692, 4.989, 0.87], [7.914, 11.487, 5.37], [7.049, 0.631, 2.977], [3.233, 9.666, 1.688], [1.507, 5.761, 10.394], [1.752, 7.64, 0.731], [2.54, 9.221, 8.122], [7.597, 9.924, 2.19], [0.497, 4.928, 6.926], [7.31, 6.343, 7.771], [3.17, 2.444, 6.899], [10.79, 6.446, 0.337], [1.514, 9.939, 11.128], [6.529, 8.844, 0.063], [5.546, 10.985, 1.573], [10.292, 7.163, 5.917], [5.027, 3.116, 8.911], [6.426, 7.509, 2.367], [10.286, 8.515, 8.228], [2.195, 7.104, 6.557], [8.688, 7.718, 1.112], [0.554, 9.136, 6.426], [10.895, 10.483, 10.244], [6.959, 6.747, 5.153], [8.781, 11.309, 7.893], [9.364, 2.804, 1.539], [2.874, 4.74, 5.059], [4.995, 10.464, 6.525], [9.616, 0.815, 3.36], [0.17, 5.333, 4.348], [9.23, 4.673, 5.837], [2.575, 4.795, 8.156], [0.685, 1.322, 10.591], [7.244, 4.385, 9.495], [4.636, 2.581, 5.009], [0.168, 8.194, 10.179], [7.302, 9.435, 7.052], [0.423, 3.43, 9.424], [9.419, 2.268, 7.342], [5.158, 5.249, 6.424], [3.263, 0.737, 2.355], [0.265, 2.023, 2.441], [10.335, 0.503, 0.82], [5.32, 9.42, 8.902], [2.553, 2.338, 9.689], [2.287, 2.693, 1.392], [6.923, 3.436, 7.02], [5.285, 7.794, 6.875]], "Si": [[8.168, 0.959, 4.098], [9.153, 6.429, 0.252], [5.74, 9.269, 7.3], [2.082, 8.676, 6.67], [7.23, 5.996, 9.373], [8.395, 10.508, 6.554], [6.578, 3.192, 8.613], [6.22, 6.478, 6.562], [10.76, 0.55, 10.758], [3.907, 10.649, 5.324], [4.142, 10.856, 2.353], [7.285, 8.5, 1.422], [0.74, 6.832, 11.226], [8.798, 1.302, 8.509], [10.569, 8.581, 6.604], [10.26, 1.54, 2.07], [2.608, 8.975, 0.403]]}}, "run_times": ["melt and quench on the learned potential PET-MAD-S 1.6 (with VASP's single points, to correct its pressure), 6 runs (100 to 102 atoms): 5,191 to 8,632 s each on 4 vCPUs (AMD EPYC, Intel Xeon).", "r²SCAN+rVV10 relaxation in VASP, 6 runs (100 to 102 atoms): 472 to 1,963 s each on 16 vCPUs (AMD EPYC, Intel Xeon).", "r²SCAN response to a field in VASP, 4 runs (100 atoms): 874 to 2,073 s each on 16 vCPUs (AMD EPYC, Intel Xeon).", "r²SCAN+rVV10 force constants in VASP, 4 runs (100 atoms): 858 to 1,529 s each on 16 vCPUs (AMD EPYC, Intel Xeon).", "r²SCAN+rVV10 elastic constants in VASP, 6 runs (100 to 102 atoms): 1,426 to 2,261 s each on 16 vCPUs (AMD EPYC, Intel Xeon).", "HSE06 levels in VASP, 4 runs (100 atoms): 130 to 187 s each on 16 vCPUs (AMD EPYC, Intel Xeon).", "r²SCAN optical spectrum in VASP, 4 runs (100 atoms): 349 to 719 s each on 16 vCPUs (AMD EPYC, Intel Xeon).", "r²SCAN response to a field in VASP (again, by damped steps, as the Born charges had missed their sum rule), 2 runs (100 atoms): 1,639 to 2,080 s each on 16 vCPUs (AMD EPYC)."]}